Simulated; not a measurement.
{"formula": "Cs4PtP2S8", "space_group": "P-1", "property": "relaxed structure and formation energy", "method": {"name": "r²SCAN+rVV10", "program": "dft"}, "notes": ["A learned potential took the relaxation's first steps, and DFT finished it. No distortion of lower symmetry was looked for, except any that an order of spins or orbitals brings, so the crystal may be unstable against one.", "The values with spin–orbit coupling rest on a further run, with no atom moved. All the others leave it out.", "The hull is built from a list of measured and predicted phases of these elements, in the same method. Most of those were relaxed by a learned potential and then loosely by DFT, which in a few left the potential's cell as it was.", "In our tests the cohesive energies of 22 transition metals missed by 0.4 eV per atom on average, and a compound carries its elements' errors in proportion.", "A label such as Cs1 counts that element's sites, in the structure's order.", "The formation energy is relative to bcc Cs, fcc Pt, black P (measured enthalpies usually start from red P or else from white P, which lies higher) and orthorhombic S₈.", "Our list of phases has no other structure of this formula, so none was compared.", "The gap in r²SCAN+rVV10 is typically 20 to 30% too narrow, by our tests."], "structure": {"cell": {"a": 6.961, "b": 7.222, "c": 9.478, "alpha": 88.51, "beta": 72.32, "gamma": 83}, "sites": [["Cs", "2i", 0.2999, 0.299, 0.1236], ["Cs", "2i", 0.2913, 0.7557, 0.48], ["Pt", "1a", 0, 0, 0], ["P", "2i", 0.1557, 0.2593, 0.7299], ["S", "2i", 0.1389, 0.8014, 0.1517], ["S", "2i", 0.2085, 0.2534, 0.5096], ["S", "2i", 0.2249, 0.4946, 0.7998], ["S", "2i", 0.299, 1.0209, 0.8068]], "relaxed_in": "r²SCAN+rVV10", "before_relaxation": {"source": "a guess, made by putting other elements into another crystal's structure, and relaxing or resizing it with learned potentials", "space_group": "P-1", "cell": {"a": 7.071, "b": 7.355, "c": 9.68, "alpha": 85.88, "beta": 76.51, "gamma": 84.08}, "sites": [["Cs", "2i", 0.2565, 0.3008, 0.135], ["Cs", "2i", 0.2968, 0.7518, 0.4772], ["Pt", "1a", 0, 0, 0], ["P", "2i", 0.1688, 0.2425, 0.7281], ["S", "2i", 0.1194, 0.7894, 0.158], ["S", "2i", 0.204, 0.2376, 0.516], ["S", "2i", 0.2702, 0.465, 0.7844], ["S", "2i", 0.2824, 0.9972, 0.8164]]}}, "values": {"formation_energy_eV_per_atom": -1.039, "energy_above_hull_meV_per_atom": 0, "cohesive_energy_eV_per_atom": 3.77, "band_gap_eV": 2.39, "gap_is_direct": false, "least_direct_gap_eV": 2.47, "density_g_per_cm3": 3.85, "volume_Å3_per_atom": 30.04, "magnetic_order": "none", "formation_energy_with_spin_orbit_eV_per_atom": -1.035, "band_gap_with_spin_orbit_eV": 2.33, "least_direct_gap_with_spin_orbit_eV": 2.4, "dimensions_of_bonding": 3, "is_polar": false, "nearest_neighbours_Å": {"P–S": 2.0, "Pt–S": 2.34, "Cs–S": 3.46}, "neighbours": {"Cs1": "9 S at 3.50 to 4.05 Å and 1 Pt at 3.62 Å [1 more S at 4.71 Å]", "Cs2": "9 S at 3.46 to 3.87 Å and 1 P at 3.75 Å [3 more P at 4.18 to 4.29 Å]", "Pt": "4 S at 2.34 Å [PtS₄ square, angles 82 to 98°]", "P": "4 S (1 at 2.00, 1 at 2.01 and 2 at 2.11 Å) and 1 Cs at 3.75 Å", "S1 and S4": "1 P at 2.11 Å, 1 Pt at 2.34 Å (P–S–Pt 89°) and 4 Cs at 3.58 to 3.98 Å", "S2 and S3": "1 P at 2.00 to 2.01 Å and 5 Cs at 3.46 to 4.05 Å"}, "lowest_mixture_of_other_formulas": [{"formula": "Cs3PS4", "space_group": "Pnma", "share_of_atoms": 0.61, "formation_energy_eV_per_atom": -1.246, "structure_is_from": "OQMD"}, {"formula": "Cs2P2S6", "space_group": "Immm", "share_of_atoms": 0.191, "formation_energy_eV_per_atom": -0.851, "structure_is_from": "the Materials Project"}, {"formula": "PtS2", "space_group": "P-3m1", "share_of_atoms": 0.171, "formation_energy_eV_per_atom": -0.444, "structure_is_from": "the Materials Project"}, {"formula": "PtP2", "space_group": "Pa-3", "share_of_atoms": 0.029, "formation_energy_eV_per_atom": -0.797, "structure_is_from": "the Materials Project"}], "energy_above_that_mixture_meV_per_atom": -19}, "notes_on_the_results": {"notes": ["Through its 4 S, Pt shares edges with 2 P. Through its 4 S, P shares an edge with 1 Pt. That count leaves out Cs.", "No moments survive from a start with parallel spins.", "The band gap is indirect, from Γ to the zone-boundary point k = (0, 0, 0.5). The least direct gap lies at the zone-boundary point k = (0, 0, 0.5). Here k is in the reciprocal axes of the conventional cell."], "on_the_method": {"known_error": "On compounds with a large volume per atom in our tests, it missed measured formation enthalpies by 0.06 eV per atom and volumes by 1.7% on average. Its competing phases and elements may have used any of our builds. Put on one zero, their energies agreed within 0.13 meV per atom in nine of ten, but about one magnetic run in fifty ended in another state."}}, "run_times": {"relaxation_and_ground_state": ["The learned potential PET-MAD, first guess at the structure, which DFT may not use (15 atoms): 15 s on 4 vCPUs (AMD EPYC).", "r²SCAN+rVV10 single point, 2 runs (15 atoms): 13 s (24 k-points, spin-polarised) and 17 s (100 k-points) on 16 vCPUs (Intel Xeon).", "r²SCAN+rVV10 single point (15 atoms, 18 k-points): 14 s on 4 vCPUs (Intel Xeon).", "r²SCAN+rVV10 relaxation (15 atoms, 24 k-points, 8 steps): 13 s on 16 vCPUs (Intel Xeon).", "r²SCAN+rVV10 single point with band energies, 2 runs (15 atoms, 24 k-points): 10 s (bands at 15 k-points) and 16 s (bands at 104 k-points) on 16 vCPUs (Intel Xeon).", "r²SCAN+rVV10+SOC single point with band energies (15 atoms, 18 k-points, bands at 11 k-points): 19 s on 16 vCPUs (Intel Xeon).", "Together these used 25 vCPU-minutes."]}}